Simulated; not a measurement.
{"formula": "CsGdTeS", "space_group": "P-6m2", "property": "relaxed structure and formation energy", "method": {"name": "r²SCAN+rVV10", "program": "dft"}, "notes": ["A learned potential took the relaxation's first steps, and DFT finished it. No distortion of lower symmetry was looked for, except any that an order of spins or orbitals brings, so the crystal may be unstable against one.", "The values with spin–orbit coupling rest on a further run, with no atom moved and the spins started along c. All the others leave it out.", "The hull is built from a list of measured and predicted phases of these elements, in the same method. Most of those were relaxed by a learned potential and then loosely by DFT, which in a few left the potential's cell as it was.", "A label such as Cs1 counts that element's sites, in the structure's order.", "Our list of phases has no other structure of this formula, so none was compared.", "Its gap is called direct or indirect in the zone of the magnetic cell, which is twice as large as the crystal's primitive cell and folds its bands.", "The gap in r²SCAN+rVV10 is typically 20 to 30% too narrow, by our tests.", "With spin–orbit coupling a gap in r²SCAN+rVV10 is usually too narrow, so it needn't be nearer the real one than the gap without.", "r²SCAN+rVV10 can choose the wrong magnetic order, or give one to a crystal that really has none."], "values": {"formation_energy_eV_per_atom": -1.86, "energy_above_hull_meV_per_atom": 33, "cohesive_energy_eV_per_atom": 4.52, "band_gap_eV": 1.53, "gap_is_direct": true, "least_direct_gap_eV": 1.53, "density_g_per_cm3": 5.51, "volume_Å3_per_atom": 33.89, "magnetic_order": "antiferromagnetic", "kind_of_order_is_decided_in_this_method": true, "net_moment_μB_per_formula_unit": 0.0, "formation_energy_with_spin_orbit_eV_per_atom": -1.857, "band_gap_with_spin_orbit_eV": 1.32, "dimensions_of_bonding": 3, "is_polar": false, "nearest_neighbours_Å": {"Gd–S": 2.83, "Gd–Te": 3.09, "Cs–S": 3.52, "Cs–Te": 3.72}, "neighbours": {"Cs1": "6 S at 3.52 Å [CsS₆ trigonal prism]", "Cs2": "6 Te at 3.72 Å [distorted CsTe₆ trigonal prism]", "Gd": "3 S at 2.83 Å and 3 Te at 3.09 Å [GdS₃Te₃ octahedron, angles 86 to 99°]", "Te": "3 Gd at 3.09 Å and 3 Cs at 3.72 Å", "S": "3 Gd at 2.83 Å and 3 Cs at 3.52 Å"}, "lowest_mixture_of_other_formulas": [{"formula": "CsGdTe2", "space_group": "P6_3/mmc", "share_of_atoms": 0.5, "formation_energy_eV_per_atom": -1.647, "structure_is_by_analogy": true}, {"formula": "CsGdS2", "space_group": "P6_3/mmc", "share_of_atoms": 0.5, "formation_energy_eV_per_atom": -2.139}], "energy_above_that_mixture_meV_per_atom": 33}, "structure": {"cell": {"a": 4.297, "c": 16.958}, "sites": [["Cs", "1a", 0, 0, 0], ["Cs", "1d", "1/3", "2/3", 0.5], ["Gd", "2i", "2/3", "1/3", 0.2281], ["Te", "2g", 0, 0, 0.3366], ["S", "2h", "1/3", "2/3", 0.1472]], "relaxed_in": "r²SCAN+rVV10", "before_relaxation": {"source": "a calculated one from the Open Quantum Materials Database", "space_group": "P-6m2", "cell": {"a": 4.329, "c": 17.077}, "sites": [["Cs", "1a", 0, 0, 0], ["Cs", "1d", "1/3", "2/3", 0.5], ["Gd", "2i", "2/3", "1/3", 0.2279], ["Te", "2g", 0, 0, 0.336], ["S", "2h", "1/3", "2/3", 0.1482]]}}, "notes_on_the_results": {"notes": ["Through its 3 Te and 3 S, Gd shares edges with 6 Gd. That count leaves out Cs.", "The formation energy is relative to bcc Cs, ferromagnetic hcp Gd, trigonal Te and orthorhombic S₈."], "on_the_method": {"known_error": "On compounds with a large volume per atom in our tests, it missed measured formation enthalpies by 0.06 eV per atom and volumes by 1.7% on average. Its competing phases and elements may have used any of our builds. Put on one zero, their energies agreed within 0.13 meV per atom in nine of ten, but about one magnetic run in fifty ended in another state."}}, "run_times": {"relaxation_and_ground_state": ["The learned potential PET-OMat, first guess at the structure, which DFT may not use (8 atoms): 8 s on 4 vCPUs (AMD EPYC).", "r²SCAN+rVV10 single point, 8 runs (spin-polarised): from 18 s (8 atoms, 96 k-points, light settings) to 32 s (8 atoms, 243 k-points) on 4 vCPUs (Intel Xeon), summing to 3.0 min.", "r²SCAN+rVV10 single point, 8 runs (spin-polarised): from 11 s (16 atoms, 36 k-points, light settings) to 60 s (16 atoms, 200 k-points) on 16 vCPUs (Intel Xeon), summing to 3.9 min.", "r²SCAN+rVV10 relaxation (8 atoms, 54 k-points, spin-polarised, 5 steps): 36 s on 4 vCPUs (Intel Xeon).", "r²SCAN+rVV10 single point with band energies, 3 runs (16 atoms, spin-polarised): from 22 s (12 k-points, bands at 11 k-points) to 80 s (200 k-points, bands at 16 k-points) on 16 vCPUs (Intel Xeon), summing to 3.0 min.", "r²SCAN+rVV10+SOC single point with band energies, 2 runs (16 atoms, 12 k-points): 51 s (bands at 11 k-points) and 51 s (with a search for the band edges over many further k-points) on 16 vCPUs (Intel Xeon).", "Together these used 2.5 vCPU-hours."]}}